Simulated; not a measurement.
{"formula": "SiAsTe3", "space_group": "R-3", "property": "point defect", "of": {"defect": "Se on Te's site"}, "method": {"name": "HSE06 supercell at one k-point, with the atoms held where r²SCAN+rVV10 left them after a search in PBEsol, and corrected for its size", "program": "VASP 6.6.1, with our DFT code for the band gap and the permittivities, and pydefect 0.10.1 for the correction", "known_error": "This sort of defect wasn't checked systematically, but donors' levels deeper than 0.1 eV were 0.3 eV from measured ones on average, and anion vacancies' 0.5 eV."}, "notes": ["Charges from +2 to −2 were calculated, in a supercell of 50 atoms whose images lie 10.7 Å apart. There, at one mean-value k-point, away from Γ, VASP relaxed 17 defect structures with PBEsol, and then, with r²SCAN+rVV10, the best at each charge that the defect held. A relaxation stops, often at its first step in the second functional, once it is predicted to gain under 4 meV more in the first or 8 meV in the second, and that gain is counted. One that runs out of steps may have up to 50 meV left. The size correction (after Kumagai and Oba) uses a static permittivity of 12 to 66 by axis.", "An electron that might trap itself beside it wasn't sought. Only the nearest neighbours are listed, so longer bonds may be left out.", "The remaining notes are on the crystal's structure and ground state.", "Without spin–orbit coupling, a narrow gap in r²SCAN+rVV10 of a compound of Sb, Te, Hg or Tl can be too wide as well as too narrow.", "With spin–orbit coupling a gap in r²SCAN+rVV10 is usually too narrow, so it needn't be nearer the real one than the gap without."], "caution": "Some of these results are doubtful; see the notes after them.", "values": {"host_band_gap_eV": 1.03, "stable_charges": [0], "transition_levels": []}, "structure": {"cell": {"a": 6.964, "c": 21.235}, "sites": [["Si", "6c", 0, 0, 0.0537], ["As", "6c", 0, 0, 0.3317], ["Te", "18f", 0.0026, 0.3488, 0.9127]], "relaxed_in": "r²SCAN+rVV10", "starting_structure": "a guess, made by putting other elements into another crystal's structure, and relaxing or resizing it with learned potentials"}, "ground_state": {"method": "r²SCAN+rVV10", "program": "our DFT code", "energy_above_hull_meV_per_atom": 2, "magnetic_order": "none"}, "notes_on_the_results": {"notes": ["VASP then ran HSE06 on two of the defect's structures and on the perfect cell, with the atoms held. Those are the states that were stable in r²SCAN or might become so, and the hybrid hasn't tested any other charge. The valence-band top is the perfect cell's highest level, moved by r²SCAN's step from its k-point to the true top, and the gap of 1.0 eV is HSE06's by our DFT code. These values leave out spin–orbit coupling, which narrows the ground state's gap by 0.11 eV.", "The defect is neutral at every Fermi level, with no level found in the gap. No positive state was found to be stable in the gap. No negative state was found to be stable in the gap (though the crossing (0/−2) lies only 0.05 eV inside the conduction band).", "Counting from the valence-band top, the study from r²SCAN+rVV10's energies, in the same gap, has no level in the gap.", "At a charge of 0, it has 1 Si at 2.28 Å and 2 As at 2.80 to 2.89 Å, where Te had 1 Si at 2.52 Å and 2 As at 2.90 to 2.97 Å.", "At a charge of −2 at least one starting structure didn't settle, or rearranged the whole cell, and is left out."]}, "run_times": {"this_property": ["Our DFT code, r²SCAN single point, 2 runs (10 atoms): 8 s (50 k-points) and 16 s (162 k-points) on 4 vCPUs (AMD EPYC).", "Our DFT code, r²SCAN single point with band energies, 2 runs (10 atoms, 98 k-points): 9 s (bands at 89 k-points) and 10 s (bands at 67 k-points) on 16 vCPUs (AMD EPYC).", "Our DFT code, r²SCAN single point with band energies, 3 runs (10 atoms): from 6 s (81 k-points, bands at 4 k-points) to 18 s (98 k-points, bands at 45 k-points) on 4 vCPUs (AMD EPYC), summing to 37 s.", "Our DFT code, HSE06 single point with band energies (10 atoms, 4×4×4 k-mesh, bands at 2 k-points): 3.4 min on 16 vCPUs (Intel Xeon).", "Our DFT code, r²SCAN DFPT Γ-point phonons, permittivity and Born charges with their ground state (10 atoms, 98 k-points, further k-points of its own for the field's response): 1.9 min on 16 vCPUs (AMD EPYC).", "pydefect, finite-size charge corrections, 16 runs: 3 to 4 s each on 4 vCPUs (AMD EPYC), summing to 53 s.", "Its runs, timed or not, include those on the perfect crystal, and the semilocal search for the defect's structures."]}}